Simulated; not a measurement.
{"formula": "Cs2BaNpO5", "space_group": "Immm", "property": "Mössbauer parameters", "of": {"nucleus": "237Np"}, "method": {"name": "r²SCAN", "program": "dft", "known_error": "In our tests its isomer shifts missed 6 measured ones by 6 mm/s on average, of a range of 92."}, "notes": ["The parameters are for atoms at rest. They are calculated with harder PAW data than usual. Velocities are for the γ ray of 59.54 keV. They are calculated without the U, on the structure and in the magnetic order that r²SCAN+U gave. The coupling is eQVzz, for the ground level's tabulated quadrupole moment Q of +3886 mb (Stone, IAEA, INDC(NDS)-0833, 2021).", "The isomer shift is against NpAl₂, from the density at the nucleus by a straight line that is fitted to the measured shifts of 6 sites. So few sites, of which only one is in a metal, make the known error itself unsure. The one of Np(VI) was missed by 16 mm/s when it was left out of the fit. We haven't compared this nucleus's calculated couplings with measured ones.", "Spin–orbit coupling is left out, which can move the gradients at and beside Np. In our tests it moved some heavy elements' by next to nothing, and Bi's in Bi₂Se₃ by over half.", "The gradients are those of the magnetic state, whose order, uneven filling of the orbitals or slight distortion can give a site a gradient or an asymmetry that the structure's symmetry forbids.", "The line was fitted to shifts from −57 to +35 mm/s, so one outside that range may be further off.", "The remaining notes are on the crystal's structure and ground state.", "The ground state's moments on neptunium are the spins alone, without the orbital moments that spin–orbit coupling brings. The real moments on neptunium, and their order, may be quite different, or they may vanish.", "With spin–orbit coupling a gap in r²SCAN+U is usually too narrow, so it needn't be nearer the real one than the gap without.", "r²SCAN+U can choose the wrong magnetic order, or give one to a crystal that really has none."], "caution": "The crystal's structure or ground state is in some doubt; see the notes after the results.", "structure": {"cell": {"a": 4.289, "b": 6.134, "c": 14.195}, "sites": [["Cs", "4i", 0, 0, 0.2802], ["Ba", "2b", 0, 0.5, 0.5], ["Np", "2d", 0.5, 0, 0.5], ["O", "2c", 0.5, 0.5, 0], ["O", "8l", 0, 0.2607, 0.0984]], "relaxed_in": "r²SCAN+U (U = 1 eV on Np)", "starting_structure": "a calculated one from the Alexandria database"}, "values": {"sites": {"Np": {"isomer_shift_mm_per_s": -62, "quadrupole_coupling_mm_per_s": null}}}, "ground_state": {"method": "r²SCAN+U", "program": "dft", "energy_above_hull_meV_per_atom": 30, "magnetic_order": "antiferromagnetic"}, "notes_on_the_results": {"notes": ["At Np the calculation gives a quadrupole coupling eQVzz of +33.45 mm/s, from Vzz = +17.1 along c and η = 0.95, with Vzz in 10²¹ V/m².", "No quadrupole coupling is given as a value, since the f shell may be partly filled, and this calculation can't be relied on for which of its orbitals are filled.", "No hyperfine field is given, since at Np it usually comes mostly from the 5f electrons' orbital moment, which needs spin–orbit coupling.", "The remaining notes are on the crystal's structure and ground state.", "The electrons with a U may settle in several states, and this is the lowest that a search found in this cell."]}, "run_times": {"this_property": ["r²SCAN single point (18 atoms, 3×3×3 k-mesh, spin-polarised): 56 s on 4 vCPUs (Intel Xeon).", "r²SCAN single point (18 atoms, 5×5×5 k-mesh, spin-polarised): 54 s on 16 vCPUs (Intel Xeon).", "r²SCAN single point with electric field gradients (18 atoms, 5×5×5 k-mesh, spin-polarised, 800 eV cutoff): 2.1 min on 16 vCPUs (Intel Xeon).", "Together these used 51 vCPU-minutes."]}}